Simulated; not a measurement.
{"formula": "KHSO5·H2O", "space_group": "C2/c", "property": "point defect", "of": {"defect": "O vacancy", "site": ["O", "8f", 0.1856, 0.2237, 0.7477]}, "method": {"name": "r²SCAN+rVV10 supercell at one k-point, searched from several starting structures in PBEsol, corrected for its size, and set against HSE06's band edges", "program": "VASP 6.6.1, with our DFT code for the band edges and the permittivity, and pydefect 0.10.1 for the correction", "known_error": "Seven anion vacancies' levels were 0.6 eV from measured ones on average; formation energies were 0.5 eV off for Schottky and Frenkel pairs, nearly all in halides, and a like calculation of neutral oxygen vacancies was 0.8 eV off."}, "notes": ["The remaining notes are on the crystal's structure and ground state.", "The gap in r²SCAN+rVV10 is typically 20 to 30% too narrow, by our tests."], "caution": "Some of these results are doubtful; see the notes after them.", "values": {"stable_charges": null, "transition_levels": null, "formation_energy_with_fermi_level_at_valence_band_top_eV": null, "formation_energy_with_fermi_level_in_mid_gap_eV": null}, "structure": {"cell": {"a": 18.001, "b": 7.646, "c": 7.313, "beta": 90.66}, "sites": [["K", "8f", 0.1802, 0.1194, 0.3776], ["H", "8f", 0.0382, 0.1806, 0.0525], ["H", "8f", 0.047, 0.3782, 0.3762], ["H", "8f", 0.0488, 0.3126, 0.5741], ["S", "8f", 0.1516, 0.3595, 0.8568], ["O", "8f", 0.0409, 0.2718, 0.4486], ["O", "8f", 0.0787, 0.4119, 0.7873], ["O", "8f", 0.0888, 0.1235, 0.0424], ["O", "8f", 0.1369, 0.275, 0.0597], ["O", "8f", 0.1856, 0.2237, 0.7477], ["O", "8f", 0.2002, 0.4983, 0.41]], "relaxed_in": "r²SCAN+rVV10", "starting_structure": "a calculated one from the Materials Project"}, "ground_state": {"method": "r²SCAN+rVV10", "program": "our DFT code", "energy_above_hull_meV_per_atom": 96, "magnetic_order": "none"}, "notes_on_the_results": {"notes": ["Charges from +2 to −4 were calculated, in a supercell of 88 atoms whose images lie 9.8 Å apart. There, at one mean-value k-point, away from Γ, VASP relaxed 14 defect structures with PBEsol, and then, with r²SCAN+rVV10, the best at each charge that the defect held. A relaxation stops, often at its first step in the second functional, once it is predicted to gain under 4 meV more in the first or 8 meV in the second, and that gain is counted. One that runs out of steps may have up to 50 meV left. The size correction (after Kumagai and Oba) uses a static permittivity of 4.1 to 5.0 by axis. Of three sites it is on the one that is lowest at a charge of 0, by 0.21 and 1.28 eV in PBEsol. Its other charges were started only there, and on another site its levels may differ. Of the six sites that O has, only three were calculated.", "The band edges are HSE06's, by our DFT code, 7.1 eV apart. Aligned by the mean electrostatic potential, HSE06's valence-band top lies 0.91 eV below r²SCAN+rVV10's, and its conduction-band bottom 0.83 eV above r²SCAN+rVV10's, whose gap is 5.41 eV with the supercell's settings. Unless it is said below, a deep level stays put while those edges move, so its depth changes by that edge's shift.", "The defect's levels aren't settled, since at a charge of +2, −2 and −3 a run didn't finish or didn't settle.", "The study goes on without counting those runs of the defect, so none of the numbers below is settled. That leaves no calculated state at a charge of +2, −2 and −3, though one there may be stable. It may lie far lower, so any formation energy below may be far too high, and any charge beyond those that were calculated is a guess. As the Fermi level rises through the gap, the defect's charge goes from +1 to 0, then −1. (+1/0) lies 1.74 eV above the valence-band top and 5.40 eV below the conduction-band bottom. (0/−1) lies 3.51 eV above the valence-band top and 3.63 eV below the conduction-band bottom.", "At a charge of 0, its nearest S (at first 1.45 Å away) moves about 0.2 Å inwards. At a charge of −1, with one unpaired electron and 78% of the atoms' spin on one O, its nearest S (at first 1.45 Å away) moves about 0.2 Å inwards. At a charge of +1, with one unpaired electron and 97% of the atoms' spin on two O, its nearest S (at first 1.45 Å away) moves about 0.2 Å inwards.", "Formation energy, not settled: 2.61 eV with the Fermi level in mid-gap (0.93 eV at the valence-band top and −0.96 eV at the conduction-band bottom), with a chemical potential, counted from the element at 0 K, of 0.00 eV for O. By these energies the crystal can't form from H₂ and O₂ at 1000 K and 1 bar (−0.71 eV for H and −1.10 eV for O), so, of the growths that its competing phases allow, the one that needs the least of those gases is taken, whether or not it is the best. Where the energy is below zero, the defect would form until it had moved the Fermi level. These energies put the crystal 90 meV per atom above its competing phases of other formulas, so it is taken as level with them, which narrows the chemical potentials' range or fixes them.", "At a charge of 0 the defect can capture an electron from the conduction-band bottom, which frees 3.63 eV. Its luminescence isn't settled, since with the atoms held the charge of −1 didn't stay on the defect, so these numbers are only for information. The atoms then move, by 4.2 amu^½ Å in mass-weighted distance, and give 3.31 eV to phonons, so the emission peaks at 0.32 eV. Of that relaxation, 0.23 eV is the correction for the cell's size, mostly for the ions' polarisation beyond it. The motion and its forces are only those within the cell. By the forces that set off that motion, the phonons' mean energy is 52 meV, and so the Huang–Rhys factor is 64. That makes the band 0.97 eV wide at half its height in the cold, and 1.12 eV at 300 K. The two states' parabolas cross 0.01 eV up, which is the classical barrier to capture without light. Any error in HSE06's gap passes into these energies.", "At a charge of −4 at least one starting structure didn't settle, or rearranged the whole cell, and is left out."]}, "run_times": {"this_property": ["Our DFT code, r²SCAN single point, 2 runs (44 atoms): 8 s (24 k-points) and 15 s (72 k-points) on 16 vCPUs (AMD EPYC).", "Our DFT code, r²SCAN single point with band energies, 3 runs (44 atoms): from 11 s (24 k-points, bands at 24 k-points) to 20 s (24 k-points, bands at 64 k-points) on 16 vCPUs, summing to 44 s.", "Our DFT code, HSE06 single point with band energies (44 atoms, 15 k-points, bands at 2 k-points): 2.4 min on 16 vCPUs (AMD EPYC).", "Our DFT code, r²SCAN DFPT Γ-point phonons, permittivity and Born charges with their ground state (44 atoms, 24 k-points, further k-points of its own for the field's response): 98 s on 16 vCPUs (Intel Xeon).", "pydefect, finite-size charge corrections, 15 runs: 2 to 3 s each on 4 vCPUs, summing to 39 s.", "Its runs, timed or not, include those on the perfect crystal, and any on an element, but not those behind its hull of competing phases."]}}